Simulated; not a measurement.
{"property": "hyperfine couplings of a paramagnetic defect, as ESR and ENDOR would see them", "host": "silicon", "formula": "Si", "defect": "an interstitial Ca", "symbol": "Ca_i", "charge": 1, "spin_S": "1/2", "method": "Every coupling is calculated by DFT, and not measured, in the plane-wave PAW program VASP 6.6.1 (a patched build), with the tensors as in Szász, Hornos, Marsman and Gali (Phys. Rev. B 88, 075202). Each is under its method's name: the screened hybrid HSE06; DD-PBE0, an unscreened hybrid with a share of 1/ε∞ = 0.089 of exact exchange (with ε∞ from HSE06 in our DFT code); the meta-GGA r²SCAN; or the GGA PBEsol. With less exact exchange a trapped carrier tends to spread further. The cell has 216 sites, on r²SCAN's lattice from our DFT code, with the Γ point alone, a cutoff of 400 eV and the PAW files Ca_sv_GW and Si_GW. The starting structure and the spin came from an earlier search over sites, shapes and spins, in r²SCAN and HSE06 in our DFT code. HSE06 relaxed it at that spin, aiming at forces under 0.05 eV/Å. Each method was then made self-consistent at that one structure and spin, from HSE06's orbitals. To show the one k-point's error, which is probably smaller in the hybrids, PBEsol was also run on a 2×2×2 Monkhorst–Pack mesh. It leaves out the frozen core's polarisation at Ca and Si. The calculation is scalar-relativistic, with no spin–orbit coupling, and so has no g shift and no orbital term. It has no vibrations either. Nuclear spins, moments and abundances are from EasySpin's table, after Stone (IAEA INDC(NDS)-0658 and 0650).", "lab_check": "For nuclei other than transition-metal guests' own, the method passed its check against 73 measured couplings of 45 centres: HSE06's median error in a coupling's size was 7%, with 65 within 30%. DD-PBE0's was 7%, r²SCAN's 10% and PBEsol's 19%. HSE06's median error in 16 measured quadrupole couplings' sizes was 8%, and 58 of 71 centres had the point group of their source's model. Signs weren't checked, and many of the measured values were read from abstracts or from others' tables. Another 8 measured centres have no finished calculation.", "known_error": "In tests in HSE06 on a few centres, the largest coupling of the atom with the most spin changed by up to 7% in a cell twice as large (5 centres, in SiC, AlN, Si₃N₄ and HfO₂), by up to 3% with a higher cutoff and finer grids (9 centres), and by under 1% when relaxed further (10). In the first two of those tests, weaker couplings changed by up to 11% and 6%. All of those were at the Γ point. For five more centres in smaller cells of InGaZnO₄, In₂O₃ and ZnO, three of them at a mean-value point, the higher cutoff and finer grids changed none by over 4%. In narrower gaps the spin reaches further, and the errors are larger: for Se⁺ in Si, in PBEsol, 512 sites on a mesh changed the nearest Si's coupling by about 20%, and a weaker one by over a factor of two. Each PAW file was tested on a few small radicals or free ions, against all-electron X2C in PySCF in the same functional, with the coupling's operator by our own code. Each isotope below has VASP's error in a for the worst test with s-like spin, and for the worst with pure p or d spin, whose a comes from polarisation alone, where there was such a test. Those errors are percentages of the all-electron HSE06 value, and a positive one lies on the side away from zero. With p or d spin, much of r²SCAN's and PBEsol's difference from HSE06 in a is this error in the core's treatment, so b and the atoms' spins compare the functionals more fairly. The field gradients weren't tested in that way. Quadrupole couplings of B, Zn, Ga, Ge and In may be somewhat off. Searching 47 defects again, with three times the random moves, found a state that was over 0.1 eV lower at 5 of their 154 stable charges (3%), all in oxides.", "definitions": "Couplings are for H = S·A·I, with the state's whole spin S, and include the sign of the isotope's magnetic moment. The isotropic part a is the contact term. The axial part b is half of the dipolar principal value of largest size, so an axial tensor has a + 2b along its axis and a − b across it. At g = 2, 28.0 MHz splits a line by 1 mT. Vzz is the electric field gradient's principal value of largest size, and η is |Vxx − Vyy|/|Vzz|. In the methods other than HSE06, b and Vzz are from the principal values whose axes lie nearest to HSE06's. An atom's spin is the net spin, in electrons, of all the space that is nearer to it than to any other atom, so a vacancy's is shared among its neighbours. The parts by angular momentum are those within its PAW sphere, which misses much of a diffuse orbital and can take in some of a neighbour's. Places are in Å from the defect's middle. They and the axes are in the Cartesian frame of the primitive cell below. A small v is a vacancy.", "notes": ["In HSE06 21% of the net spin lies on the half of the cell's atoms that are furthest from the defect and from its main spins, so its couplings probably depend on the cell's size.", "In PBEsol on the mesh a level is partly filled, or a filled one lies above an empty one, so there the state isn't a gapped ground state at this spin."], "structure_in_HSE06": {"in_words": "One Ca lies between the sites, with 10 Si at 2.55 to 2.83 Å.", "atoms_as_element_x_y_z_spin": ["Ca 0.00 0.00 0.00 0.07", "Si -1.47 1.48 1.47 0.02", "Si 1.49 -1.47 1.49 0.01", "Si -1.49 -1.47 -1.49 0.01", "Si 1.49 1.48 -1.49 0.01", "Si 0.02 -2.81 -0.02 0.02", "Si 0.01 0.00 -2.82 0.02", "Si 2.82 0.00 -0.02 0.02", "Si -2.83 0.00 -0.03 0.04", "Si 0.02 2.83 -0.02 0.04", "Si 0.03 0.00 2.83 0.04"]}, "spin_on_all_atoms_by_element": {"HSE06": {"Ca": 0.07, "Si": 0.93}, "DD-PBE0": {"Ca": 0.07, "Si": 0.93}, "r²SCAN": {"Ca": 0.07, "Si": 0.93}, "PBEsol": {"Ca": 0.06, "Si": 0.94}, "PBEsol on the mesh": {"Ca": 0.05, "Si": 0.95}}, "isotopes": {"⁴³Ca": {"I": "7/2", "γ/2π_MHz/T": -2.869, "Q_barn": -0.0408, "natural_abundance_percent": 0.135, "tests_on_radicals": {"with s-like spin": {"all_electron_a_in_HSE06_MHz": -299, "VASP's_error_percent": {"HSE06": 2, "r²SCAN": 3, "PBEsol": 3}}, "VASP's_error_in_b_in_HSE06_percent": -3}}, "²⁹Si": {"I": "1/2", "γ/2π_MHz/T": -8.465, "natural_abundance_percent": 4.6832, "tests_on_radicals": {"with s-like spin": {"all_electron_a_in_HSE06_MHz": -416, "VASP's_error_percent": {"HSE06": 1, "r²SCAN": -5, "PBEsol": 2}}, "with pure p spin": {"all_electron_a_in_HSE06_MHz": -145, "VASP's_error_percent": {"HSE06": 3, "r²SCAN": -15, "PBEsol": 8}}, "VASP's_error_in_b_in_HSE06_percent": -1}}}, "about_the_shells": "No symmetry was imposed on the runs. The approximate point group has those of the crystal's operations that keep the nearby atoms within 0.07 Å (0.2 Å in a flexible network, if its bonds match), and the main spins and their couplings within 15%, in HSE06 or on a mesh if one was run. Spins and tensors are averaged over it, since the supercell and its k-point often have less symmetry than the defect. Where they split like nuclei by more than that, the group found is too low. A shell is the nuclei of one element that lie about as far from the defect's middle and whose principal values match within about 5% of the largest, by symmetry or by chance. Its values are their mean, and its place, neighbours and axis are those of one of them. Only the defect's own atoms, those with the most spin and the most strongly coupled are given, and none that lies nearly as close to the defect's image in the next cell. The values are for one frozen structure, whose spin can be gathered on fewer atoms than ESR finds. A real centre that hops or tunnels between like distortions shows their average, and one on another of the host's sites may differ.", "approximate_point_group": "C3v", "shells": [{"nucleus": "⁴³Ca", "count": 1, "role": "the defect's own and the one with the most spin in HSE06", "place_Å": "0.00 0.00 0.00", "neighbours": "10 Si at 2.55 to 2.83 Å", "spin_on_each_atom": {"HSE06": 0.072, "DD-PBE0": 0.067, "r²SCAN": 0.068, "PBEsol": 0.057, "PBEsol on the mesh": 0.048}, "spin_in_its_sphere_in_HSE06": {"s": 0.002, "d": 0.047}, "isotropic_a_MHz": {"HSE06": -0.22, "DD-PBE0": -0.23, "r²SCAN": -0.62, "PBEsol": -0.28, "PBEsol on the mesh": -1.11}, "axial_b_MHz": {"HSE06": -0.38, "DD-PBE0": -0.39, "r²SCAN": -0.4, "PBEsol": -0.35, "PBEsol on the mesh": -0.29}, "principal_values_in_HSE06_MHz": [-0.98, 0.16, 0.16], "axis_of_b_in_HSE06": "0.58 -0.58 -0.58", "quadrupole_coupling_eQVzz/h_MHz": {"HSE06": 0.34, "DD-PBE0": 0.34, "r²SCAN": 0.31, "PBEsol": 0.3, "PBEsol on the mesh": 0.27}, "η_in_HSE06": 0.0}, {"nucleus": "²⁹Si", "count": 1, "place_Å": "-1.47 1.48 1.47", "from_the_nearest_atom_with_the_most_spin_Å": 2.55, "neighbours": "4 Si at 2.31 to 2.51 Å and 1 Ca at 2.55 Å", "spin_on_each_atom": {"HSE06": 0.022, "DD-PBE0": 0.022, "r²SCAN": 0.021, "PBEsol": 0.021, "PBEsol on the mesh": 0.021}, "spin_in_its_sphere_in_HSE06": {"s": 0.012, "d": 0.002}, "isotropic_a_MHz": {"HSE06": -119, "DD-PBE0": -109, "r²SCAN": -109, "PBEsol": -98.1, "PBEsol on the mesh": -72.6}, "axial_b_MHz": {"HSE06": -2.47, "DD-PBE0": -1.99, "r²SCAN": -2.87, "PBEsol": -1.27, "PBEsol on the mesh": -0.88}, "principal_values_in_HSE06_MHz": [-123, -116, -116], "axis_of_b_in_HSE06": "0.58 -0.58 -0.58"}, {"nucleus": "²⁹Si", "count": 3, "place_Å": "4.13 1.38 1.37", "from_the_nearest_atom_with_the_most_spin_Å": 4.56, "neighbours": "4 Si at 2.35 to 2.36 Å", "spin_on_each_atom": {"HSE06": 0.006, "DD-PBE0": 0.006, "r²SCAN": 0.006, "PBEsol": 0.006, "PBEsol on the mesh": 0.006}, "spin_in_its_sphere_in_HSE06": {"s": 0.003}, "isotropic_a_MHz": {"PBEsol": -33.1, "PBEsol on the mesh": -23.1}, "axial_b_MHz": {"HSE06": 0.16, "DD-PBE0": 0.14, "r²SCAN": 0.18, "PBEsol": 0.12, "PBEsol on the mesh": 0.1}, "principal_values_in_HSE06_MHz": [-33.6, -33.4, -33.1], "axis_of_b_in_HSE06": "-0.44 0.63 0.63"}, {"nucleus": "²⁹Si", "count": 3, "place_Å": "4.13 -4.11 1.34", "from_the_nearest_atom_with_the_most_spin_Å": 5.98, "neighbours": "4 Si at 2.35 to 2.36 Å", "spin_on_each_atom": {"HSE06": 0.006, "DD-PBE0": 0.006, "r²SCAN": 0.006, "PBEsol": 0.006, "PBEsol on the mesh": 0.006}, "spin_in_its_sphere_in_HSE06": {"s": 0.003, "p": 0.001}, "isotropic_a_MHz": {"HSE06": -24.7, "DD-PBE0": -24.4, "r²SCAN": -23.8, "PBEsol": -25.6, "PBEsol on the mesh": -19.8}, "axial_b_MHz": {"HSE06": -0.35, "DD-PBE0": -0.36, "r²SCAN": -0.41, "PBEsol": -0.35, "PBEsol on the mesh": -0.13}, "principal_values_in_HSE06_MHz": [-25.3, -24.4, -24.2], "axis_of_b_in_HSE06": "0.71 -0.71 0.01"}, {"nucleus": "²⁹Si", "count": 3, "place_Å": "-1.35 6.81 1.35", "from_the_nearest_atom_with_the_most_spin_Å": 7.07, "neighbours": "4 Si at 2.36 Å", "spin_on_each_atom": {"HSE06": 0.002, "DD-PBE0": 0.002, "r²SCAN": 0.002, "PBEsol": 0.003, "PBEsol on the mesh": 0.004}, "spin_in_its_sphere_in_HSE06": {"s": 0.002}, "isotropic_a_MHz": {"PBEsol": -17.6, "PBEsol on the mesh": -11.9}, "axial_b_MHz": {"HSE06": -0.13, "DD-PBE0": -0.12, "r²SCAN": -0.16, "PBEsol": -0.09, "PBEsol on the mesh": -0.02}, "principal_values_in_HSE06_MHz": [-15.4, -15.0, -15.0], "axis_of_b_in_HSE06": "0.59 -0.55 -0.59"}, {"nucleus": "²⁹Si", "count": 6, "place_Å": "-1.35 6.81 -4.10", "from_the_nearest_atom_with_the_most_spin_Å": 8.07, "neighbours": "4 Si at 2.35 to 2.36 Å", "spin_on_each_atom": {"HSE06": 0.004, "DD-PBE0": 0.004, "r²SCAN": 0.004, "PBEsol": 0.004, "PBEsol on the mesh": 0.005}, "spin_in_its_sphere_in_HSE06": {"s": 0.002}, "isotropic_a_MHz": {"PBEsol": -15.4, "PBEsol on the mesh": -11.3}, "axial_b_MHz": {"HSE06": -0.17, "DD-PBE0": -0.16, "r²SCAN": -0.19, "PBEsol": -0.13, "PBEsol on the mesh": -0.14}, "principal_values_in_HSE06_MHz": [-14.4, -14.0, -13.9], "axis_of_b_in_HSE06": "0.70 -0.21 0.68"}, {"nucleus": "²⁹Si", "count": 3, "place_Å": "0.02 2.83 -0.02", "from_the_nearest_atom_with_the_most_spin_Å": 2.83, "neighbours": "4 Si at 2.34 to 2.50 Å and 1 Ca at 2.83 Å", "spin_on_each_atom": {"HSE06": 0.044, "DD-PBE0": 0.042, "r²SCAN": 0.045, "PBEsol": 0.037, "PBEsol on the mesh": 0.029}, "spin_in_its_sphere_in_HSE06": {"p": 0.012, "d": 0.001}, "isotropic_a_MHz": {"PBEsol": -0.71, "PBEsol on the mesh": -6.09}, "axial_b_MHz": {"HSE06": -4.06, "DD-PBE0": -3.88, "r²SCAN": -4.49, "PBEsol": -3.33, "PBEsol on the mesh": -2.36}, "principal_values_in_HSE06_MHz": [-9.21, 3.02, 2.9], "axis_of_b_in_HSE06": "0.67 0.33 -0.67"}, {"nucleus": "²⁹Si", "count": 3, "place_Å": "0.02 -2.81 -0.02", "from_the_nearest_atom_with_the_most_spin_Å": 2.81, "neighbours": "4 Si at 2.34 to 2.49 Å and 1 Ca at 2.81 Å", "spin_on_each_atom": {"HSE06": 0.023, "DD-PBE0": 0.022, "r²SCAN": 0.022, "PBEsol": 0.02, "PBEsol on the mesh": 0.018}, "spin_in_its_sphere_in_HSE06": {"p": 0.002, "d": 0.002}, "isotropic_a_MHz": {"PBEsol": 2.16, "PBEsol on the mesh": -4.55}, "axial_b_MHz": {"HSE06": -1.1, "DD-PBE0": -1.06, "r²SCAN": -1.33, "PBEsol": -0.93, "PBEsol on the mesh": -0.66}, "principal_values_in_HSE06_MHz": [4.4, 4.06, 0.92], "axis_of_b_in_HSE06": "0.50 0.70 -0.50"}], "agreement_between_methods": {"about": "Each is against HSE06. The overlap is 1 − Σ|s − s′|/Σ(|s| + |s′|) over all atoms, and is 1 where their spins are the same. The counts and the mean are over the shells above that have a principal value of 5 MHz or more in HSE06, and the mean is of the changes' sizes, in the principal value whose axis lies nearest to that of HSE06's largest.", "DD-PBE0": {"overlap_of_the_atoms'_spins": 0.98, "shells_with_the_same_sign_of_a": "6 of 6", "same_strongest_shell": true, "mean_change_in_the_largest_principal_value_percent": 4}, "r²SCAN": {"overlap_of_the_atoms'_spins": 0.98, "shells_with_the_same_sign_of_a": "6 of 6", "same_strongest_shell": true, "mean_change_in_the_largest_principal_value_percent": 8}, "PBEsol": {"overlap_of_the_atoms'_spins": 0.94, "shells_with_the_same_sign_of_a": "6 of 6", "same_strongest_shell": true, "mean_change_in_the_largest_principal_value_percent": 11}}, "host_crystal": {"space_group": "Fd-3m", "primitive_cell_Å": ["0.0000 2.7221 -2.7221", "-2.7221 -2.7221 0.0000", "0.0000 2.7221 2.7221"], "supercell_matrix": [[-3, -6, -3], [-3, 0, 3], [-3, 0, -3]], "nearest_image_Å": 16.3}, "run_times": ["a rough start in PBEsol or PBEsol+U, an HSE06 relaxation, and the couplings in HSE06 and then in the three other methods, and in PBEsol on a mesh, in VASP (217 atoms): 8,195 s on 32 vCPUs (AMD EPYC)."]}